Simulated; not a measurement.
{"formula": "Pd14GaTe", "space_group": "Amm2", "property": "Bader charges", "method": {"name": "r²SCAN, with Bader's analysis of the density", "program": "our DFT code", "known_error": "In our tests on over 100 crystals, our DFT code's and VASP's mean charges of an element differed by 0.01 e in the median, and by about 0.3 e at most, in perchlorates, where our DFT code's match a calculation with all the electrons."}, "notes": ["Sites are numbered by element in the order of the structure's list, and are given only where an element's atoms differ by 0.05 e or more.", "A Bader charge is not an oxidation state: in a salt it's usually smaller, and in an alloy it also counts how the atoms share the space.", "Our own script averages the atoms' charges, and gives any maximum of the density on a bond between two like atoms of a non-metal or metalloid to those atoms.", "Electrons between the atoms, as in an electride, count as an atom's unless the density has a maximum there.", "The values leave out spin–orbit coupling."], "values": {"mean_charges_e": {"Pd": -0.08, "Ga": 0.69, "Te": 0.44}, "charges_of_unlike_sites_e": {"Pd1": -0.05, "Pd2": -0.05, "Pd3": -0.05, "Pd4": -0.07, "Pd5": -0.02, "Pd6": -0.16, "Pd7": -0.11}, "mean_basin_volumes_Å3": {"Pd": 15.5, "Ga": 11.8, "Te": 17.4}}, "structure": {"cell": {"a": 8.901, "b": 5.921, "c": 9.318}, "sites": [["Pd", "2a", 0, 0, -0.0002], ["Pd", "2a", 0, 0, 0.5], ["Pd", "4c", 0.2426, 0, 0.69], ["Pd", "4c", 0.2488, 0, 0.19], ["Pd", "4d", 0, 0.2477, 0.252], ["Pd", "4e", 0.5, 0.2467, 0.636], ["Pd", "8f", 0.2604, 0.2434, 0.4391], ["Ga", "2b", 0.5, 0, 0.3726], ["Te", "2b", 0.5, 0, 0.8806]], "relaxed_in": "r²SCAN", "starting_structure": "a calculated one from the Alexandria database"}, "ground_state": {"method": "r²SCAN", "program": "our DFT code", "energy_above_hull_meV_per_atom": 86, "magnetic_order": "none"}, "run_times": {"this_property": ["Our DFT code, r²SCAN single point with Bader charges (16 atoms, 1,008 k-points): 2.3 min on 16 vCPUs (Intel Xeon)."]}}